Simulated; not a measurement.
{"formula": "Sr5Bi3O", "space_group": "I4/mcm", "property": "effective masses", "method": {"name": "r²SCAN+rVV10 without spin–orbit coupling or phonons, as the bare bands' conductivity masses, averaged over each edge's carriers at 300 K", "program": "The DFT code and BoltzTraP2 26.3.1", "known_error": "Our tests don't cover masses that fail their checks, or that are from a gap under 0.1 eV."}, "notes": ["Carrier masses, by BoltzTraP2 on the DFT code's bands in r²SCAN+rVV10 without spin–orbit coupling, whose gap is 0.10 eV. They are averaged over the carriers in all of a band edge's valleys at 300 K, with one relaxation time, and over magnetic domains. The figures in these notes are only a guide, and aren't given as values.", "The remaining notes are on the crystal's structure and ground state.", "Without spin–orbit coupling, the gap in r²SCAN+rVV10 of a compound of Pb, Bi or Po can be far wider than the real one, as it is in PbTe and Bi₂Te₃.", "r²SCAN+rVV10 can choose the wrong magnetic order, or give one to a crystal that really has none."], "caution": "Some of these results are doubtful; see the notes after them.", "values": {"electron_mass_mₑ": null, "hole_mass_mₑ": null}, "structure": {"cell": {"a": 8.822, "c": 15.297}, "sites": [["Sr", "4c", 0, 0, 0], ["Sr", "16l", 0.1475, 0.6475, 0.1532], ["Bi", "4a", 0, 0, 0.25], ["Bi", "8h", 0.3558, 0.8558, 0], ["O", "4b", 0, 0.5, 0.25]], "relaxed_in": "r²SCAN+rVV10", "starting_structure": "a calculated one from the Alexandria database"}, "ground_state": {"method": "r²SCAN+rVV10", "program": "dft", "energy_above_hull_meV_per_atom": 16, "magnetic_order": "antiferromagnetic"}, "notes_on_the_results": {"notes": ["Electrons: 0.61 mₑ in the ab plane and 7.71 along c, with a harmonic mean of 0.87. Their density-of-states mass, with all bands and valleys, is 1.88 mₑ. At the edge's own wavevector, the next band of its spin lies 0.47 eV higher. Among the states within 0.1 eV of the edge, that vertical distance falls to zero.", "Holes: 0.37 mₑ in the ab plane and 11.3 along c, with a harmonic mean of 0.54. Their density-of-states mass, with all bands and valleys, is 1.24 mₑ. At the edge's own wavevector, the next band of its spin lies 0.57 eV lower. Among the states within 0.1 eV of the edge, that vertical distance falls to about 0.19 eV.", "The magnetic cell is twice as large as the crystal's primitive cell. That folds the bands, so the next band can be the same one, brought from another wavevector.", "With a gap under 0.1 eV the masses are unsure, since a slight error in the levels could close it, or change a light mass greatly.", "The remaining notes are on the crystal's structure and ground state.", "The moments vanish in a run with spin–orbit coupling, so the magnetic order that is given may exist only without it."]}, "run_times": {"this_property": ["r²SCAN+rVV10 single point with band energies, 6 runs (36 atoms, 72 k-points, spin-polarised): from 67 s (bands at 18 k-points) to 6.6 min (bands at 320 k-points) on 16 vCPUs (AMD EPYC), summing to 29 min.", "BoltzTraP2, band interpolation and Boltzmann transport (36 atoms, 8 bands, 614 irreducible k-points): 8 s on 4 vCPUs (AMD EPYC).", "Together these used 7.7 vCPU-hours."]}}